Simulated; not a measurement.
{"formula": "Ti2ReOs", "space_group": "Fm-3m", "property": "plasma frequency and Fermi velocity", "method": {"name": "r²SCAN", "program": "The DFT code and BoltzTraP2 26.3.1", "known_error": "In our tests on 28 metals, its plasma frequencies missed the measured ones by 13% in the median and were mostly too high, most of all in the magnets Fe and FeSn, at 1.7 and 2.6 times the measured."}, "notes": ["BoltzTraP2 interpolated the bands from 120 irreducible k-points. The sums over the Fermi surface are at 300 K, without spin–orbit coupling. The plasma frequency is Drude's, unscreened. All electrons are taken to have one mean free path λ, which isn't calculated. Correlations that make electrons heavier are left out."], "structure": {"cell": {"a": 6.182}, "sites": [["Ti", "8c", 0.25, 0.25, 0.25], ["Re", "4a", 0, 0, 0], ["Os", "4b", 0.5, 0.5, 0.5]], "relaxed_in": "r²SCAN", "starting_structure": "a calculated one from the Materials Project"}, "values": {"plasma_frequency_eV": 6.5, "rms_fermi_velocity_1e5_m_per_s": 5.98, "resistivity_times_mean_free_path_1e-16_ohm_m2": 7.7}, "ground_state": {"method": "r²SCAN", "program": "dft", "energy_above_hull_meV_per_atom": 22, "magnetic_order": "none"}, "notes_on_the_results": {"notes": ["On their own k-mesh, these sums have 0.67 states per eV and atom at the Fermi level."]}, "run_times": {"this_property": ["r²SCAN single point with band energies, 3 runs (4 atoms, 9×9×9 k-mesh): from 3 s (bands at 56 k-points) to 4 s (bands at 320 k-points) on 4 vCPUs (AMD EPYC), summing to 11 s.", "BoltzTraP2, band interpolation and Boltzmann transport, 2 runs (4 atoms, 3 bands): 7 s (120 irreducible k-points) and 8 s (56 irreducible k-points) on 4 vCPUs (AMD EPYC).", "Together these used 1.7 vCPU-minutes."]}}